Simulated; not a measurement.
{"formula": "LiNbO3", "space_group": "R3c", "property": "point defect", "of": {"defect": "Fe on Nb's site"}, "method": {"name": "r²SCAN supercell at one k-point, searched from several starting structures in PBEsol, relaxed in VASP, given its energies by single points in our DFT code, corrected for its size, and set against HSE06's band edges, with VASP's changes of energy in a larger supercell of 190 atoms", "program": "VASP 6.6.1 for the supercells' structures, with our DFT code for their energies, our DFT code for the band edges and the permittivity, and pydefect 0.10.1 for the correction", "known_error": "Twenty-nine levels of Ti to Cu, nearly all in tetrahedral semiconductors, were 0.2 eV from measured ones on average, but both in gaps of over 3.5 eV were 0.8 too high; formation energies were 0.5 eV off for Schottky and Frenkel pairs, nearly all in halides, and a like calculation of neutral oxygen vacancies was 0.8 eV off; those tests had no larger supercell. This method failed a later check on 3d metals on a host atom's site, though it would have passed without the cases in Ge. It missed 8 of 35 measured levels, and we allowed at most a fifth. With each missed one put at a band edge, it was off by 19% of the gap on average, and a guess of mid-gap by 23%. That leaves out 10 more, which it hadn't been run for. Of the 19 in hosts other than Ge it missed 1, and was off by 10%, against that guess's 24%. All those tests but the oxygen vacancies' had VASP's energies for the supercells, and not our DFT code's. The cells weren't relaxed again in our DFT code, which would usually change the energies only slightly. A capture's relaxation and emission peak are more sensitive to that."}, "notes": ["Charges from +3 to −4 were calculated, in a supercell of 80 atoms whose images lie 10.3 Å apart. There, at one mean-value k-point, away from Γ, VASP relaxed 58 defect structures with PBEsol, and then, with r²SCAN, the best at each charge that the defect held. A relaxation stops, often at its first step in the second functional, once it is predicted to gain under 4 meV more in the first or 8 meV in the second, and that gain is counted. One that runs out of steps may have up to 50 meV left. The size correction (after Kumagai and Oba) uses a static permittivity of 24 to 39 by axis.", "Where Fe has a partly filled d or f shell, its levels are less sure, since r²SCAN misplaces such a shell.", "The remaining notes are on the crystal's structure and ground state.", "In a wide-gap oxide of Ti, V, Nb, Ta, Mo or W, the gap in r²SCAN is typically 0 to 15% below the measured edge of absorption, by our tests."], "values": {"host_band_gap_eV": 5.03, "stable_charges": [3, 0, -2, -3], "further_charges_may_be_stable": true, "transition_levels": [{"charges": "+3/0", "above_valence_band_eV": 1.29, "below_conduction_band_eV": 3.74}, {"charges": "0/-2", "above_valence_band_eV": 2.32, "below_conduction_band_eV": 2.72}, {"charges": "-2/-3", "above_valence_band_eV": 4.24, "below_conduction_band_eV": 0.79}], "formation_energy_with_fermi_level_at_valence_band_top_eV": {"+3": -1.88, "+2": -0.24, "+1": 0.8, "0": 1.98, "-1": 4.39, "-2": 6.62, "-3": 10.86, "-4": 16.01}, "formation_energy_with_fermi_level_in_mid_gap_eV": 1.58, "growth_for_these_energies": {"favours_the_defect": "most", "chemical_potentials_from_elements_at_0_K_eV": {"Fe": -2.62, "Nb": -7.71}, "in_equilibrium_with": ["O₂ gas at 1000 K and 1 bar", "solid Li₃NbO₄ from the Materials Project", "solid LiFe₅O₈ from the Materials Project"]}, "unpaired_electrons": {"+3": 4, "0": 3, "-2": 5, "-3": 4}, "capture_of_a_carrier": {"charge_before": 0, "captures": "electron", "zero_phonon_line_eV": 2.62, "relaxation_energy_eV": null, "mean_phonon_energy_meV": null, "huang_rhys_factor": null, "classical_barrier_to_nonradiative_capture_eV": null, "emission_peak_if_radiative_eV": null, "emission_width_at_300_K_eV": null}}, "structure": {"cell": {"a": 5.137, "c": 13.885}, "sites": [["Li", "6a", 0, 0, 0], ["Nb", "6a", 0, 0, 0.2178], ["O", "18b", 0.0448, 0.3436, 0.2808]], "relaxed_in": "r²SCAN", "starting_structure": "a measured one from the Crystallography Open Database"}, "ground_state": {"method": "r²SCAN", "program": "our DFT code", "energy_above_hull_meV_per_atom": 0, "magnetic_order": "none"}, "notes_on_the_results": {"notes": ["Aligned by the mean electrostatic potential, HSE06's valence-band top lies 0.72 eV below r²SCAN's, and its conduction-band bottom 0.37 eV above r²SCAN's, whose gap is 3.94 eV with the supercell's settings. Unless it is said below, a deep level stays put while those edges move, so its depth changes by that edge's shift.", "The formation energies and levels are from single points in our DFT code with r²SCAN, at the same k-point, on the structures that VASP relaxed: the perfect cell's and the defect's at charges of +3, +2, +1, 0, −1, −2, −3 and −4. The elements' energies are our DFT code's too, as the chemical potentials are. The structures, the spins, the orbitals that decide which states count, the changes in the larger supercell and the relaxation that follows a capture are VASP's. So are r²SCAN's own gap and band edges above, and the energy by which the perfect crystal traps a carrier, which therefore compares only roughly with the energies here.", "With r²SCAN, VASP also relaxed the states that are stable or nearly so in a larger supercell, of 190 atoms whose images lie 13.7 Å apart, and corrected them likewise. That changed their energies by +0.13 eV at +3, 0.00 eV at +2, 0.00 eV at +1, −0.01 eV at 0, +0.05 eV at −1, 0.00 eV at −2, +0.07 eV at −3 and +0.28 eV at −4. The results include those changes, while the structures, the relaxation that follows a capture and any other state's energy are the first cell's. Counting from the valence-band top, the first cell alone gave (+3/0) at 1.34 eV; (0/−2) at 2.31 eV; (−2/−3) at 4.18 eV.", "The level (+3/0) takes more than one electron at once (negative U), and there the charge +2 lies 0.36 eV higher and +1 lies 0.11 eV higher. The level (0/−2) takes more than one electron at once, but there the charge −1 lies 0.09 eV higher, so near that a negative U isn't shown.", "At a charge of −3, with four unpaired electrons and 88% of the atoms' spin on one Fe, it has 6 O at 1.97 to 2.14 Å, where Nb had 6 O at 1.88 to 2.14 Å. At a charge of −2, with five unpaired electrons and 84% of the atoms' spin on one Fe, it has 6 O at 1.92 to 2.14 Å, where Nb had 6 O at 1.88 to 2.14 Å. At a charge of 0, with three unpaired electrons and 82% of the atoms' spin on one Fe, it has 6 O at 1.76 to 2.02 Å, where Nb had 6 O at 1.88 to 2.14 Å. At a charge of +3, with four unpaired electrons and 59% of the atoms' spin on one Fe, it has 6 O at 1.71 to 1.99 Å, where Nb had 6 O at 1.88 to 2.14 Å, and lies 0.4 Å off the site, and one O atom has moved 1.0 Å off its site, and two O have formed a bond of 1.35 Å.", "At a charge of 0 the defect can capture an electron from the conduction-band bottom, which frees 2.62 eV. The energy that the atoms then give to phonons is too sensitive to the small forces that were left on the initial structure, so it isn't given, and nor is what follows from it. Any error in HSE06's gap passes into these energies. This capture is at the level (0/−1), 2.41 eV above the valence-band top and 2.62 eV below the conduction-band bottom. That isn't among the levels above, since the state at a charge of −1 misses being stable by 0.09 eV where it comes nearest. In that state, with four unpaired electrons and 85% of the atoms' spin on one Fe, it has 6 O at 1.79 to 2.19 Å, where Nb had 6 O at 1.88 to 2.14 Å. Transitions within Fe's own d or f shells weren't calculated. The electron is taken from its band's edge, though by this method it first traps itself in this crystal, by 0.37 eV, which would lower the zero-phonon line by as much.", "O₂ is taken as no richer than at 1000 K and 1 bar, and all else is at 0 K. With the Fermi level less than 0.63 eV above the valence-band top, or less than 1.72 eV below the conduction-band bottom, its energy is below zero, so it would form until it had pushed the Fermi level back.", "At a charge of −4, where it isn't stable, the last carriers may be the band's own, which only so small a cell holds near the defect. No charge more positive than +3 was calculated, though it may reach one, so a level may be missing, and the formation energy too high. Only the nearest neighbours are listed, so longer bonds may be left out. In such a compound of Nb, HSE06's gap may be too wide as well as too narrow, and the levels' depths err with it. The edges' error also passes into the formation energies of charged states, and of those with a shallow or localised carrier."]}, "run_times": {"this_property": ["Our DFT code, r²SCAN single point, 10 runs: from 6 s (10 atoms, 108 k-points) to 2.2 min (80 atoms, 1 k-point, spin-polarised, charged cell) on 4 vCPUs, summing to 13 min.", "Our DFT code, HSE06 single point with band energies (10 atoms, 4×4×4 k-mesh, bands at 5 k-points): 23 s on 16 vCPUs (AMD EPYC).", "Our DFT code, r²SCAN single point with band energies (10 atoms, 6×6×6 k-mesh, bands at 4 k-points): 8 s on 4 vCPUs (AMD EPYC).", "Our DFT code, r²SCAN DFPT Γ-point phonons, permittivity and Born charges with their ground state (10 atoms, 108 k-points, further k-points of its own for the field's response): 26 s on 4 vCPUs (AMD EPYC 9R45).", "pydefect, finite-size charge corrections, 72 runs: 2 to 4 s each on 4 vCPUs, summing to 2.9 min.", "Its runs, timed or not, include those on the perfect crystal, and any on an element, but not those behind its hull of competing phases."]}}